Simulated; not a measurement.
{"series": "GaN with n Zn on cation sites and n Hf on cation sites, in a cell of 48 formula units, as a film at 0% strain", "what_changes": "the number n", "about": "These values are gathered from the members' own records, and the series may have further members that aren't given here. A pair of members is compared in the methods that have both. The methods disagree on it if two put it in opposite orders, each by more than any stated margin, and it's otherwise too close to tell if one is within that margin. Signs are counted likewise. A percentage is null where the mean size is within the margin. Agreement between methods doesn't show that they're right.", "quantities": [{"quantity": "the wurtzite phase's gap, in eV", "methods_and_checks": ["DFT, from structures that the learned potential PET-MAD proposed. Each semilocal functional has its own relaxations, and any other method is a single point on those of r²SCAN+rVV10. A film is a bulk cell, strained from its own composition's stress-free wurtzite phase. The gap counts a defect's level. The nearest checks against measurements follow. The HSE06 gap, against AlScN, AlBN, AlYN and ZnMgO films: 12% off on 13 values (mark 10%); the changes are 39% off; 7 of 8 go the right way. This missed our marks."], "members": [{"member": "n = 0 (Ga48N48)", "r²SCAN+rVV10": 2.37, "r²SCAN": 2.36, "PBEsol": 1.89, "LDA": 2.13, "HSE06": 3.26, "G₀W₀@r²SCAN": 3.6}, {"member": "n = 4 (Ga40Zn4Hf4N48)", "r²SCAN+rVV10": 2.03, "r²SCAN": 2.03, "PBEsol": 1.58, "LDA": 1.79, "HSE06": 2.91}, {"member": "n = 8 (Ga32Zn8Hf8N48)", "r²SCAN+rVV10": 1.68, "r²SCAN": 1.69, "PBEsol": 1.27, "LDA": 1.45, "HSE06": 2.54}], "agreement": {"margin": 0.03, "all methods": {"on_each_member's_sign": {"agree": 3, "disagree": 0}, "on_each_pair's_order": {"agree": 3, "disagree": 0}}, "r²SCAN against r²SCAN+rVV10": {"on_each_member's_sign": {"agree": 3, "disagree": 0}, "on_each_pair's_order": {"agree": 3, "disagree": 0}, "mean_difference": 0.0, "mean_absolute_difference_as_percent_of_the_mean_size": 0.3, "mean_absolute_difference_in_changes_between_members_as_percent_of_their_mean_size": 2.9}, "PBEsol against r²SCAN+rVV10": {"on_each_member's_sign": {"agree": 3, "disagree": 0}, "on_each_pair's_order": {"agree": 3, "disagree": 0}, "mean_difference": -0.447, "mean_absolute_difference_as_percent_of_the_mean_size": 22.0, "mean_absolute_difference_in_changes_between_members_as_percent_of_their_mean_size": 10.1}, "LDA against r²SCAN+rVV10": {"on_each_member's_sign": {"agree": 3, "disagree": 0}, "on_each_pair's_order": {"agree": 3, "disagree": 0}, "mean_difference": -0.237, "mean_absolute_difference_as_percent_of_the_mean_size": 11.7, "mean_absolute_difference_in_changes_between_members_as_percent_of_their_mean_size": 1.4}, "HSE06 against r²SCAN+rVV10": {"on_each_member's_sign": {"agree": 3, "disagree": 0}, "on_each_pair's_order": {"agree": 3, "disagree": 0}, "mean_difference": 0.877, "mean_absolute_difference_as_percent_of_the_mean_size": 43.3, "mean_absolute_difference_in_changes_between_members_as_percent_of_their_mean_size": 4.3}}}, {"quantity": "the barrier to uniform reversal by the layered hexagonal structure, in meV per formula unit", "methods_and_checks": ["DFT, from structures that the learned potential PET-MAD proposed. Each semilocal functional has its own relaxations, and any other method is a single point on those of r²SCAN+rVV10. A film is a bulk cell, strained from its own composition's stress-free wurtzite phase. A barrier is its top over the starting state, so it leaves out the larger climb from any lower structure on the way. Barriers have no measured values. The nearest checks against measurements follow, for r²SCAN+rVV10. The steepest slope of a uniform reversal's energy against its polarisation, in stress-free cells, against alloy films' coercive fields: 4.0 times as large on 9 values (mark 50%). This missed our marks. In clamped AlScN it's 6 times. Films switch by nuclei and moving walls. That slope's relative changes, against those of coercive fields: the changes are 39% off; 12 of 14 go the right way. This met our marks."], "members": [{"member": "n = 0 (Ga48N48)", "r²SCAN+rVV10": 586.3, "r²SCAN": 577.3, "PBEsol": 559.0, "LDA": 587.4, "HSE06": 584.1, "RPA@r²SCAN": 597.7}, {"member": "n = 4 (Ga40Zn4Hf4N48)", "r²SCAN+rVV10": 451.3, "r²SCAN": 446.8, "PBEsol": 428.4, "LDA": 450.5, "HSE06": 455.1}, {"member": "n = 8 (Ga32Zn8Hf8N48)", "r²SCAN+rVV10": 373.6, "r²SCAN": 371.6, "PBEsol": 353.1, "LDA": 371.0, "HSE06": 381.2}], "agreement": {"margin": 2.0, "all methods": {"on_each_member's_sign": {"agree": 3, "disagree": 0}, "on_each_pair's_order": {"agree": 3, "disagree": 0}}, "r²SCAN against r²SCAN+rVV10": {"on_each_member's_sign": {"agree": 3, "disagree": 0}, "on_each_pair's_order": {"agree": 3, "disagree": 0}, "mean_difference": -5.17, "mean_absolute_difference_as_percent_of_the_mean_size": 1.1, "mean_absolute_difference_in_changes_between_members_as_percent_of_their_mean_size": 3.3}, "PBEsol against r²SCAN+rVV10": {"on_each_member's_sign": {"agree": 3, "disagree": 0}, "on_each_pair's_order": {"agree": 3, "disagree": 0}, "mean_difference": -23.6, "mean_absolute_difference_as_percent_of_the_mean_size": 5.0, "mean_absolute_difference_in_changes_between_members_as_percent_of_their_mean_size": 3.2}, "LDA against r²SCAN+rVV10": {"on_each_member's_sign": {"agree": 3, "disagree": 0}, "on_each_pair's_order": {"agree": 3, "disagree": 0}, "mean_difference": -0.767, "mean_absolute_difference_as_percent_of_the_mean_size": 0.3, "mean_absolute_difference_in_changes_between_members_as_percent_of_their_mean_size": 1.7}, "HSE06 against r²SCAN+rVV10": {"on_each_member's_sign": {"agree": 3, "disagree": 0}, "on_each_pair's_order": {"agree": 3, "disagree": 0}, "mean_difference": 3.07, "mean_absolute_difference_as_percent_of_the_mean_size": 1.0, "mean_absolute_difference_in_changes_between_members_as_percent_of_their_mean_size": 4.6}}}, {"quantity": "the barrier on the lowest free path found, in meV per formula unit", "methods_and_checks": ["DFT, from structures that the learned potential PET-MAD proposed. Each semilocal functional has its own relaxations, and any other method is a single point on those of r²SCAN+rVV10. A film is a bulk cell, strained from its own composition's stress-free wurtzite phase. A barrier is its top over the starting state, so it leaves out the larger climb from any lower structure on the way. On a free path the rows of atoms needn't reverse in step, so its barrier depends on the cell's size. The main method is r²SCAN+rVV10. The other methods have only the saddle that is highest in the main one. Barriers have no measured values. The nearest checks against measurements follow, for r²SCAN+rVV10. The steepest slope of a uniform reversal's energy against its polarisation, in stress-free cells, against alloy films' coercive fields: 4.0 times as large on 9 values (mark 50%). This missed our marks. In clamped AlScN it's 6 times. Films switch by nuclei and moving walls. That slope's relative changes, against those of coercive fields: the changes are 39% off; 12 of 14 go the right way. This met our marks."], "members": [{"member": "n = 0 (Ga48N48)", "r²SCAN+rVV10": 128.0, "r²SCAN": 121.4, "PBEsol": 120.1, "LDA": 128.4, "HSE06": 119.5}, {"member": "n = 4 (Ga40Zn4Hf4N48)", "r²SCAN+rVV10": 103.8, "r²SCAN": 97.9, "PBEsol": 97.1, "LDA": 104.1, "HSE06": 95.6}, {"member": "n = 8 (Ga32Zn8Hf8N48)", "r²SCAN+rVV10": 96.6, "r²SCAN": 91.0, "PBEsol": 90.6, "LDA": 96.9, "HSE06": 88.3}], "agreement": {"margin": 2.0, "all methods": {"on_each_member's_sign": {"agree": 3, "disagree": 0}, "on_each_pair's_order": {"agree": 3, "disagree": 0}}, "r²SCAN against r²SCAN+rVV10": {"on_each_member's_sign": {"agree": 3, "disagree": 0}, "on_each_pair's_order": {"agree": 3, "disagree": 0}, "mean_difference": -6.03, "mean_absolute_difference_as_percent_of_the_mean_size": 5.5, "mean_absolute_difference_in_changes_between_members_as_percent_of_their_mean_size": 3.2}, "PBEsol against r²SCAN+rVV10": {"on_each_member's_sign": {"agree": 3, "disagree": 0}, "on_each_pair's_order": {"agree": 3, "disagree": 0}, "mean_difference": -6.87, "mean_absolute_difference_as_percent_of_the_mean_size": 6.3, "mean_absolute_difference_in_changes_between_members_as_percent_of_their_mean_size": 6.1}, "LDA against r²SCAN+rVV10": {"on_each_member's_sign": {"agree": 3, "disagree": 0}, "on_each_pair's_order": {"agree": 3, "disagree": 0}, "mean_difference": 0.333, "mean_absolute_difference_as_percent_of_the_mean_size": 0.3, "mean_absolute_difference_in_changes_between_members_as_percent_of_their_mean_size": 0.3}, "HSE06 against r²SCAN+rVV10": {"on_each_member's_sign": {"agree": 3, "disagree": 0}, "on_each_pair's_order": {"agree": 3, "disagree": 0}, "mean_difference": -8.33, "mean_absolute_difference_as_percent_of_the_mean_size": 7.6, "mean_absolute_difference_in_changes_between_members_as_percent_of_their_mean_size": 1.0}}}, {"quantity": "the polarisation that reverses by the layered hexagonal structure, in μC/cm²", "methods_and_checks": ["DFT, from structures that the learned potential PET-MAD proposed. Each semilocal functional has its own relaxations, and any other method is a single point on those of r²SCAN+rVV10. A film is a bulk cell, strained from its own composition's stress-free wurtzite phase. The nearest checks against measurements follow, for r²SCAN+rVV10. The polarisation, against the remanent one of AlScN, AlBN, AlYN, AlGdN, GaScN and ZnMgO films: 7% off on 15 values (mark 10%); the changes are 37% off; 6 of 6 go the right way. This met our marks."], "members": [{"member": "n = 0 (Ga48N48)", "r²SCAN+rVV10": 134.2, "r²SCAN": 133.6, "PBEsol": 133.6, "LDA": 136.6}, {"member": "n = 4 (Ga40Zn4Hf4N48)", "r²SCAN+rVV10": 127.6, "r²SCAN": 127.1, "PBEsol": 127.4, "LDA": 130.0}, {"member": "n = 8 (Ga32Zn8Hf8N48)", "r²SCAN+rVV10": 123.2, "r²SCAN": 122.9, "PBEsol": 123.2, "LDA": 125.6}], "agreement": {"margin": 0.3, "all methods": {"on_each_member's_sign": {"agree": 3, "disagree": 0}, "on_each_pair's_order": {"agree": 3, "disagree": 0}}, "r²SCAN against r²SCAN+rVV10": {"on_each_member's_sign": {"agree": 3, "disagree": 0}, "on_each_pair's_order": {"agree": 3, "disagree": 0}, "mean_difference": -0.467, "mean_absolute_difference_as_percent_of_the_mean_size": 0.4, "mean_absolute_difference_in_changes_between_members_as_percent_of_their_mean_size": 2.7}, "PBEsol against r²SCAN+rVV10": {"on_each_member's_sign": {"agree": 3, "disagree": 0}, "on_each_pair's_order": {"agree": 3, "disagree": 0}, "mean_difference": -0.267, "mean_absolute_difference_as_percent_of_the_mean_size": 0.2, "mean_absolute_difference_in_changes_between_members_as_percent_of_their_mean_size": 5.5}, "LDA against r²SCAN+rVV10": {"on_each_member's_sign": {"agree": 3, "disagree": 0}, "on_each_pair's_order": {"agree": 3, "disagree": 0}, "mean_difference": 2.4, "mean_absolute_difference_as_percent_of_the_mean_size": 1.9, "mean_absolute_difference_in_changes_between_members_as_percent_of_their_mean_size": 0.0}}}]}